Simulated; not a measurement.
{"formula": "AgHg2GaSe4", "space_group": "I-42m", "property": "optical response and colour of a metal", "method": {"name": "r²SCAN+rVV10", "program": "dft", "known_error": "In our tests on 21 metals, its reflectance near 633 nm missed the measured one by 4 percentage points in the median, but by 19 to 28 in copper, TiN and AuAl₂, and in an earlier test by 38 in VN."}, "notes": ["The spectrum is that of independent particles, without local fields or spin–orbit coupling. The free electrons' damping isn't calculated, but taken as 0.1 eV. The transitions between bands are smeared by 0.1 eV, and their lifetimes, which would smooth peaks and dips, are left out.", "A reflectance is a flat surface's at normal incidence, and the colour is that of its mirror reflection in daylight. They and ε are means over polarisations. The film is free-standing and has that mean ε, and the sunlight is AM1.5G. The sphere is far smaller than the wavelength, and a value for a range is a mean over photon energy. The dip is the lowest clear local minimum from 390 to 750 nm, and its place is only rough.", "The remaining notes are on the crystal's structure and ground state.", "r²SCAN+rVV10 puts Cu's and Ag's filled d levels too high, so such a compound's gap is typically 0.6 to 1.1 eV too narrow, and can close."], "caution": "Some of these results are doubtful; see the notes after them.", "structure": {"cell": {"a": 6.063, "c": 11.613}, "sites": [["Ag", "2a", 0, 0, 0], ["Hg", "4d", 0, 0.5, 0.25], ["Ga", "2b", 0, 0, 0.5], ["Se", "8i", 0.2346, 0.2346, 0.3849]], "relaxed_in": "r²SCAN+rVV10", "starting_structure": "a calculated one, made by putting other elements into a structure from the Materials Project or the Crystallography Open Database and relaxing it with the learned potential PET-OMat"}, "values": {"unscreened_plasma_energy_of_free_electrons_eV": null, "polarisation_of_plasmon_and_onset": "none, as they are those of the mean ε", "lowest_plasmon_eV": null, "interband_onset_eV": null, "reflectance_percent": {"450 nm": 26, "550 nm": 34, "633 nm": 31, "650 nm": 31}, "permittivity_at_633_nm": {"ε1": 11, "ε2": 4.4}, "dip_in_reflectance": {"wavelength_nm": 430, "reflectance_percent": 26}, "interband_ε2": {"0.5 eV": 2.6, "0.75 eV": 2.6, "1 eV": 2.7, "1.25 eV": 2.7, "1.5 eV": 2.9, "2 eV": 4.8, "3 eV": 5.0, "5 eV": 6.8}, "colour_CIELAB": {"L*": 64, "a*": -4, "b*": 8, "C*": 9}, "sunlight_absorbed_by_an_opaque_piece_percent": 71, "daylight_through_a_10_nm_film_percent": 47, "width_of_hyperbolic_range_eV": 0.0, "absorption_of_a_small_sphere_in_water_um2_per_um3": {"400 to 700 nm": 9.5, "700 to 1350 nm": 2.2}, "mean_interband_ε2_from_800_to_2500_nm": 2.7}, "ground_state": {"method": "r²SCAN+rVV10", "program": "dft", "energy_above_hull_meV_per_atom": 14, "magnetic_order": "none"}, "notes_on_the_results": {"notes": ["In this method it is a semimetal, whose few free carriers depend on how the Fermi level is smeared. Their plasma energy comes out under 0.1 eV, which is too rough to count as a value, and the plasmon gets none either.", "Up to 8 eV, the mean ε₂ of the transitions between bands has local peaks of 8.2 at 2.4 eV, 7.6 at 3.4 eV, 7.8 at 5.4 eV and 8.3 at 6.8 eV. It is already over 1 at 0.3 eV, the lowest energy that is looked at, so no onset is given.", "Between 0.5 and 5 eV, a small sphere of it in water absorbs with its most prominent peak at 2.68 eV, where its cross-section for each volume is 14 μm² per μm³ and ε is 5.1 + 7.2i for the polarisation that absorbs most. By 5 eV that cross-section has risen further, to 35. The sphere's plasmon needs ε₁ near −3.5 and a small ε₂."]}, "run_times": {"this_property": ["r²SCAN+rVV10 single point with independent-particle optics (8 atoms, 288 k-points, 59 empty bands): 24 min on 4 vCPUs (AMD EPYC)."]}}